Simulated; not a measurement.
{"formula": "LiSrIrH6", "space_group": "F-43m", "property": "Mössbauer parameters", "of": {"nucleus": "193Ir"}, "method": {"name": "r²SCAN", "program": "dft", "known_error": "In our tests its isomer shifts missed 7 measured ones by 0.12 mm/s on average, of a range of 2.5, but none was in an alloy."}, "notes": ["The parameters are for atoms at rest. They are calculated with harder PAW data than usual. Velocities are for the γ ray of 73 keV.", "The isomer shift is against Ir metal, from the density at the nucleus by a straight line that is fitted to the measured shifts of 7 sites. So few sites make the known error itself unsure, and five of them are complex ions, which we calculated in salts of our own choice.", "The values leave out spin–orbit coupling.", "The remaining notes are on the crystal's structure and ground state.", "The gap in r²SCAN is typically 20 to 30% too narrow, by our tests.", "With spin–orbit coupling a gap in r²SCAN is usually too narrow, so it needn't be nearer the real one than the gap without."], "structure": {"cell": {"a": 7.313}, "sites": [["Li", "4a", 0, 0, 0], ["Sr", "4b", 0.5, 0.5, 0.5], ["Ir", "4c", 0.25, 0.25, 0.25], ["H", "24g", 0.0219, 0.25, 0.25]], "relaxed_in": "r²SCAN", "starting_structure": "a calculated one, made by putting other elements into a structure from the Materials Project or the Crystallography Open Database and relaxing it with the learned potential PET-OMat"}, "values": {"sites": {"Ir": {"isomer_shift_mm_per_s": 0.48, "quadrupole_splitting_mm_per_s": 0}}}, "ground_state": {"method": "r²SCAN", "program": "dft", "energy_above_hull_meV_per_atom": 0, "magnetic_order": "none"}, "notes_on_the_results": {"notes": ["By Löwdin's projections, Ir's d orbitals hold 8.04 electrons. These counts move charge from anions to cations, so they compare only between sites with like neighbours, and to about 0.03 electron."]}, "run_times": {"this_property": ["r²SCAN single point with electric field gradients (9 atoms, 7×7×7 k-mesh, 800 eV cutoff): 5 s on 4 vCPUs (AMD EPYC).", "r²SCAN single point (9 atoms, 7×7×7 k-mesh): 3 s on 4 vCPUs (AMD EPYC).", "Together these used 32 vCPU-seconds."]}}